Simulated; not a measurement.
{"step": "Cu(cyclo[CH2CH2CHCHCH2CHCHCH])* → Cu* + cyclo[CH2CH2CHCHCH2CHCHCH]*", "face": "Cu(111)", "about": "Part of a network of reactions for the thermal atomic layer deposition of Cu on itself. The slab was cut from the crystal at rev-vdW-DF2's lattice (a = 3.608 Å), and is 6.2 Å thick, with its lowest 50% of atoms held. In rev-vdW-DF2's tests of this slab with Cl, CO and an adatom, a finer k-mesh than the energies' moved an energy of adsorption by up to 0.02 eV (1.4%), a wider cell (where the site was the same) by 0.03 eV (2.2%), and more held layers by 0.04 eV (3.0%), where the percentages are of those energies' mean size.", "method": "Plane-wave PAW DFT in our DFT code. rev-vdW-DF2 made the structures and vibrations, from starts that learned potentials proposed, and r²SCAN+rVV10, optB88-vdW and RPBE are single points on those structures. optB88-vdW is close kin to rev-vdW-DF2, so their agreement shows little, and RPBE has no dispersion, so it binds large fragments too weakly. A star marks what is adsorbed. Each fragment is alone in its cell on a clean face, where a film that grows is crowded and rough. Energies are electronic, with no zero-point energy unless they say so. The slab is Cu64, with its lowest 32 atoms held, in a cell of 0.90 nm² by 25 Å, with a dipole correction. Its k-mesh is 2×2 shifted for structures and 4×4 shifted for energies, which are extrapolated from a Gaussian smearing of 0.2 eV. Each energy had a search for lower electronic states. rev-vdW-DF2's also tested for a magnet, and the other methods have spin only where it found one. Wavenumbers are with the slab held still, so by the reduced mass the stretch of a bond to one of its atoms is too low, by up to about half where that atom is much the lighter. Reactants and products are each at their lowest found, and apart, from runs that aren't among those timed here. Atoms count as bonded within 1.22 times the sum of their covalent radii plus 0.1 Å, and hollows of different stacking aren't told apart.", "search": "The learned potential PET-MAD began 32 scans, and refined the lowest. Another learned potential climbed from 32 copies of the lowest tops. DFT tried 3 of the lowest paths, and a lower one may exist. Moves between sites and conformers are taken to be faster than the step. One calculator jumped between all these structures, which is the likely cause of any warning on its trajectory's energy.", "known_errors": ["Against 15 barriers of small molecules on Ru, Rh, Ir and NiAl, derived from measurements (three are those of functionals that match molecular beams, one of them RPBE), the mean absolute error was 0.41 eV (46% of the mean size) in rev-vdW-DF2, 0.50 (55%) in r²SCAN+rVV10, 0.35 (39%) in optB88-vdW and 0.16 (18%) in RPBE. On average rev-vdW-DF2 put the 7 from the gas 0.56 eV (77%) too low, the 5 splittings on the surface 0.29 eV (31%) too low and the 3 recombinations 0.28 eV (22%) too high. In rev-vdW-DF2, 29 differences between them of over 0.2 eV (0.87 on average) were 58% off, and 86% had the right sign. So rev-vdW-DF2 missed our pass mark (0.2 eV and 25%, with differences under 50% off and 85% right in sign). RPBE met it. Trends between faces are barely tested. No measured case had a halogen, a precursor or a large ligand, or was on Mo or a silicide.", "In all 26 whole reactions that were checked against tabulated enthalpies (of metal halides, carbonyls and RuO₄), all four methods put the way from the gaseous precursor to the film too far uphill, by a mean 1.6 to 1.9 eV a molecule (47% to 57% of the mean size). Their spread doesn't show this error, and how it's shared among the steps is unknown.", "A random 162 steps were searched again on PET-MAD alone, about three times as hard and from another seed. In rev-vdW-DF2 its top was over 0.1 eV lower (about 14% of a typical barrier) in 24, and that much higher in 11. Only 10 of the lower ones were converged saddles that lead to the products, and those were at most 0.5 eV lower.", "As a test of the program alone, VASP made r²SCAN+rVV10 single points on the same structures for 1099 steps of smaller fragments without spin. Its barriers differed from our DFT code's by a mean 0.004 eV (0.6% of their mean size), and by at most 0.03."], "outcome": "The top is a saddle that was converged on DFT's forces, with a negative curvature along its mode. DFT relaxations from its two sides gave the structures before and after it. Those could stop at 0.05 eV/Å, so either may be a shelf and no true minimum. It's the highest point of a path of several stages, not all of which DFT followed.", "top_above_the_reactants_eV": {"rev-vdW-DF2": 0.72, "r²SCAN+rVV10": 0.58, "optB88-vdW": 0.76, "RPBE": 1.41, "range": "0.83 eV, 96% of their mean size (0.18 eV without RPBE)"}, "reaction_energy_eV": {"rev-vdW-DF2": 0.41, "r²SCAN+rVV10": 0.41, "optB88-vdW": 0.4, "RPBE": 0.6, "range": "0.20 eV, 44% of their mean size (0.01 eV without RPBE)", "signs": "agree"}, "rates": {"about": "By transition-state theory, at kT/h over the highest in free energy of the top and the two sides, with no tunnelling, diffusion or count of equivalent paths. Where two fragments meet, a constant is per site, and is to be multiplied by both coverages. The adsorbate's atoms vibrate harmonically on a rigid slab, with imaginary modes and those under 50 cm⁻¹ raised to that, which understates the entropy of what is loosely bound.", "°C": [200, 300, 400], "forward": {"rev-vdW-DF2_zero_point_change_to_the_top_eV": -0.07, "rev-vdW-DF2_prefactor_over_the_top_at_300_°C_per_s": "6.5e+11", "log10_rate_constant_per_s": {"rev-vdW-DF2": [4.9, 6.1, 6.9], "r²SCAN+rVV10": [6.4, 7.4, 8.0], "optB88-vdW": [4.4, 5.7, 6.6], "RPBE": [-2.5, 0.0, 1.8], "range": [8.9, 7.4, 6.2], "range_without_RPBE": [2.0, 1.7, 1.4]}}, "backward": {"rev-vdW-DF2_zero_point_change_to_the_top_eV": -0.05, "rev-vdW-DF2_prefactor_over_the_top_at_300_°C_per_s": "7.9e+11", "log10_rate_constant_per_s": {"rev-vdW-DF2": [9.1, 9.6, 9.9], "r²SCAN+rVV10": [10.7, 10.9, 11.1], "optB88-vdW": [8.6, 9.2, 9.6], "RPBE": [3.9, 5.3, 6.3], "range": [6.8, 5.6, 4.8], "range_without_RPBE": [2.1, 1.7, 1.5]}}}, "in_rev-vdW-DF2": {"apart": {"Cu(cyclo[CH2CH2CHCHCH2CHCHCH])*": "Cu to 3 Cu", "Cu*": "Cu to 3 Cu", "cyclo[CH2CH2CHCHCH2CHCHCH]*": "C to 1 Cu (×2)"}, "along_the_path": {"before": {"eV_against_the_top_on_the_structures_mesh": -0.41, "parting_Cu1–C4_Å": 2.03, "bonded": "Cu to 3 Cu; C to 1 Cu"}, "top": {"eV_against_the_top_on_the_structures_mesh": 0.0, "parting_Cu1–C4_Å": 2.46, "bonded": "Cu to 4 Cu; C to 1 Cu (×2)"}, "after": {"eV_against_the_top_on_the_structures_mesh": -0.17, "parting_Cu1–C4_Å": 3.37, "bonded": "Cu to 3 Cu; C to 1 Cu (×2)"}}, "at_the_top": {"bonds_to_the_slab_Å": {"Cu1–Cu(s)": [2.32, 2.33, 2.55, 2.71], "C4–Cu(s)": [2.28], "C19–Cu(s)": [2.15]}, "own_bonds_Å": {"C2–C4": 1.42, "C4–C6": 1.52, "C6–C9": 1.51, "C9–C11": 1.36, "C11–C13": 1.5, "C13–C16": 1.53, "C2–C19": 1.42, "C16–C19": 1.52}, "bader_charge_e": -0.23, "bader_charges_e": {"Cu1": 0.07, "C2": -0.09, "C4": -0.15, "C6": 0.06, "C9": -0.07, "C11": -0.09, "C13": 0.04, "C16": 0.06, "C19": -0.13}, "work_function_eV": {"clean": 5.02, "with_it": 3.65}, "d_band_centre_of_the_bonded_atoms_when_clean_eV": -2.44, "largest_move_of_a_slab_atom_Å": 0.31, "wavenumbers_cm-1": "57i 55 66 78 108 123 131 175 190 208 228 251 276 290 398 502 531 626 684 700 732 759 813 831 871 884 928 947 969 1018 1026 1040 1126 1166 1189 1204 1212 1258 1292 1305 1313 1346 1369 1378 1384 1410 1436 1448 1589 2709 2764 2855 2887 2893 2918 2949 2954 2959 2970 2985", "structure_Å": "Cu1 0.00 0.00 1.75; C2 -1.99 -2.75 2.25; H3 -1.01 -3.23 2.04; C4 -1.89 -1.37 2.54; H5 -0.89 -1.15 2.99; C6 -2.97 -0.57 3.24; H7 -3.13 -0.99 4.26; H8 -2.58 0.45 3.40; C9 -4.32 -0.41 2.58; H10 -4.56 0.62 2.29; C11 -5.35 -1.29 2.51; H12 -6.32 -0.86 2.20; C13 -5.47 -2.71 2.96; H14 -6.04 -3.27 2.18; H15 -6.15 -2.72 3.84; C16 -4.22 -3.51 3.31; H17 -3.80 -3.13 4.26; H18 -4.57 -4.53 3.54; C19 -3.08 -3.66 2.31; H20 -2.72 -4.70 2.27; Cu(s) -1.98 -1.13 0.28; Cu(s) 0.53 -1.28 -0.12; Cu(s) -0.87 1.11 -0.10; Cu(s) 1.68 0.98 0.09; Cu(s) -3.37 -3.45 0.19"}}, "run_times": ["a search for a fragment's poses with the learned potential PET-MAD (84 atoms): 1,203 s on 16 vCPUs (Intel Xeon).", "a search for a step's saddles with the learned potential PET-MAD (84 atoms): 3,032 s on 16 vCPUs (Intel Xeon).", "rev-vdW-DF2 search for a saddle and its ends in our DFT code, with the learned potential PET-MAD choosing the steps, 2 runs (84 atoms): 1,232 to 1,620 s each on 16 vCPUs (Intel Xeon).", "rev-vdW-DF2 relaxation of a slab in our DFT code (64 atoms): 33 s on 16 vCPUs (AMD EPYC).", "rev-vdW-DF2 single point on a slab in our DFT code, with a search for lower electronic states, 3 runs (64 to 84 atoms): 22 to 561 s each on 16 vCPUs (AMD EPYC).", "r²SCAN+rVV10 single point on a slab in our DFT code, with a search for lower electronic states, 2 runs (64 to 84 atoms): 210 to 347 s each on 16 vCPUs (AMD EPYC, Intel Xeon).", "optB88-vdW single point on a slab in our DFT code, with a search for lower electronic states, 2 runs (64 to 84 atoms): 73 to 257 s each on 16 vCPUs (Intel Xeon).", "RPBE single point on a slab in our DFT code, with a search for lower electronic states, 2 runs (64 to 84 atoms): 50 to 52 s each on 16 vCPUs (AMD EPYC).", "searches for saddles and their ends with a learned potential, and not DFT (84 atoms): 26 s on one shared H100.", "rev-vdW-DF2 force constants of an adsorbate by finite differences in our DFT code, 4 runs (84 atoms): 515 to 2,466 s each on 16 vCPUs (AMD EPYC, Intel Xeon)."]}